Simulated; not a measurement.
{"formula": "Na2LaBiO4", "space_group": "P2/m", "property": "effective masses", "method": {"name": "r²SCAN without spin–orbit coupling or phonons, as the bare bands' conductivity masses, averaged over each edge's carriers at 300 K", "program": "The DFT code and BoltzTraP2 26.3.1", "known_error": "Without spin–orbit coupling, masses in compounds of Tl, Pb, Bi, Po or At can be far off, and in our tests on two lead chalcogenides were about four times the measured ones or more."}, "notes": ["A carrier's mass is the harmonic mean over directions.", "The distance to the next band is the least at one k-point, among the states within 0.1 eV of the edge.", "Spin–orbit coupling on its heavy atoms can change the masses markedly.", "Coordinates of k are in the reciprocal axes of the conventional cell.", "The remaining notes are on the crystal's structure and ground state.", "With spin–orbit coupling a gap in r²SCAN is usually too narrow, so it needn't be nearer the real one than the gap without."], "structure": {"cell": {"a": 5.941, "b": 3.596, "c": 6.188, "beta": 110.05}, "sites": [["Na", "1a", 0, 0, 0], ["Na", "1f", 0, 0.5, 0.5], ["La", "1e", 0.5, 0.5, 0], ["Bi", "1g", 0.5, 0, 0.5], ["O", "2m", 0.2767, 0, 0.7576], ["O", "2n", 0.2704, 0.5, 0.2585]], "relaxed_in": "r²SCAN", "starting_structure": "a calculated one from the Alexandria database"}, "values": {"electron_mass_mₑ": 0.5, "electron_masses_by_direction_mₑ": {"along b": 0.28, "at 3° from the normal to the bc plane": 0.71, "at 3° from c": 0.96}, "electron_density_of_states_mass_mₑ": 0.55, "effective_density_of_conduction_states_at_300_K_per_cm3": 1e+19, "conduction_bottom_at": "zone-boundary point k = (0, 0, 0.5)", "distance_to_the_next_conduction_band_eV": 1.56, "hole_mass_mₑ": 1.2, "hole_masses_by_direction_mₑ": {"at 6° from c": 0.56, "along b": 2.2, "at 6° from the normal to the bc plane": 5.3}, "hole_density_of_states_mass_mₑ": 1.7, "effective_density_of_valence_states_at_300_K_per_cm3": 5.8e+19, "valence_top_at": "zone-boundary point k = (0, 0.5, 0)", "distance_to_the_next_valence_band_eV": 1.18}, "ground_state": {"method": "r²SCAN", "program": "dft", "energy_above_hull_meV_per_atom": 87, "magnetic_order": "none"}, "notes_on_the_results": {"notes": ["The remaining notes are on the crystal's structure and ground state.", "Without spin–orbit coupling, a wide gap in r²SCAN of an oxide of Bi is typically within about 10% of the measured edge of absorption."]}, "run_times": {"this_property": ["r²SCAN single point with band energies (8 atoms, 80 k-points, bands at 126 k-points): 8 s on 4 vCPUs (Intel Xeon).", "r²SCAN single point with band energies, 4 runs (8 atoms, 80 k-points): from 4 s to 7 s (both of those: bands at 320 k-points) on 16 vCPUs (Intel Xeon), summing to 22 s.", "BoltzTraP2, band interpolation and Boltzmann transport (8 atoms, 2 bands, 640 irreducible k-points): 9 s on 4 vCPUs (Intel Xeon).", "Together these used 7.0 vCPU-minutes."]}}